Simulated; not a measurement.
{"formula": "CaPdZn", "space_group": "C2/m", "property": "Bader charges", "method": {"name": "r²SCAN, with Bader's analysis of the density", "program": "our DFT code", "known_error": "In our tests on over 100 crystals, our DFT code's and VASP's mean charges of an element differed by 0.01 e in the median, and by about 0.3 e at most, in perchlorates, where our DFT code's match a calculation with all the electrons."}, "notes": ["A Bader charge is not an oxidation state: in a salt it's usually smaller, and in an alloy it also counts how the atoms share the space.", "Our own script averages the atoms' charges, and gives any maximum of the density on a bond between two like atoms of a non-metal or metalloid to those atoms.", "Electrons between the atoms, as in an electride, count as an atom's unless the density has a maximum there."], "caution": "The crystal's structure or ground state is in some doubt; see the notes after the results.", "structure": {"cell": {"a": 10.302, "b": 4.376, "c": 7.09, "beta": 130.74}, "sites": [["Ca", "4i", 0.0552, 0, 0.3088], ["Pd", "4i", 0.3336, 0, 0.2747], ["Zn", "4i", 0.3333, 0, 0.9051]], "relaxed_in": "r²SCAN", "starting_structure": "a calculated one from the Alexandria database"}, "values": {"mean_charges_e": {"Ca": 1.37, "Pd": -1.15, "Zn": -0.22}, "mean_basin_volumes_Å3": {"Ca": 14.1, "Pd": 26.6, "Zn": 19.8}}, "ground_state": {"method": "r²SCAN", "program": "our DFT code", "energy_above_hull_meV_per_atom": 43, "magnetic_order": "none"}, "notes_on_the_results": {"notes": ["The remaining notes are on the crystal's structure and ground state.", "The crystal lies 43 meV per atom above another structure of this formula, one from the Materials Project in space group Pnma."]}, "run_times": {"this_property": ["Our DFT code, r²SCAN single point with Bader charges (6 atoms, 768 k-points): 44 s on 4 vCPUs (Intel Xeon)."]}}